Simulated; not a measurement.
{"formula": "BaPdTe", "space_group": "I4_1md", "property": "point defect", "of": {"defect": "interstitial H"}, "method": {"name": "DD-RSH-CAM supercell at one k-point, with the atoms held where r²SCAN+rVV10 left them after a search in PBEsol, and corrected for its size", "program": "VASP 6.6.1, with our DFT code for the band gap and the permittivities, and pydefect 0.10.1 for the correction", "known_error": "Hydrogen's levels were 0.13 eV from measured ones on average in eight semiconductors."}, "notes": ["Charges from +1 to −1 were calculated, in a supercell of 54 atoms whose images lie 12.8 Å apart. There, at one mean-value k-point, away from Γ, VASP relaxed eleven defect structures with PBEsol, and then, with r²SCAN+rVV10, the best at each charge that the defect held. A relaxation stops, often at its first step in the second functional, once it is predicted to gain under 4 meV more in the first or 8 meV in the second, and that gain is counted. One that runs out of steps may have up to 50 meV left. The size correction (after Kumagai and Oba) uses a static permittivity of 16.5 to 17.1 by axis.", "VASP then ran DD-RSH-CAM on three of the defect's structures and on the perfect cell, with the atoms held. Those are the states that were stable in r²SCAN or might become so, and the hybrid hasn't tested any other charge. The valence-band top is the perfect cell's highest level, moved by r²SCAN's step from its k-point to the true top, and the gap of 1.1 eV is DD-RSH-CAM's by our DFT code. These values leave out spin–orbit coupling, which hardly changes the ground state's gap. DD-RSH-CAM's share of exact exchange falls from 100% at short range to 9% at long range, which is the inverse of the crystal's electronic permittivity, and is half way between at 0.4 Å. Where a band edge is made of d levels whose shell isn't full, DD-RSH-CAM's gap can be far too wide: by 1 to 3 eV in the monoxides from MnO to NiO (Liu et al., 2020, J. Phys.: Condens. Matter 32, 015502). In our tests it is 0.7 eV too wide in TiO₂, whose shell is empty, and in LiCoO₂, whose cobalt has no moment, it is 6.5 eV where HSE06 gives 4.2.", "Only its likeliest places were calculated, so a lower one may have been missed. Only the nearest neighbours are listed, so longer bonds may be left out.", "The remaining notes are on the crystal's structure and ground state.", "Without spin–orbit coupling, a narrow gap in r²SCAN+rVV10 of a compound of Sb, Te, Hg or Tl can be too wide as well as too narrow."], "caution": "Some of these results are doubtful; see the notes after them.", "structure": {"cell": {"a": 4.625, "c": 16.292}, "sites": [["Ba", "4a", 0, 0, 0], ["Pd", "4a", 0, 0, 0.4178], ["Te", "4a", 0, 0, 0.584]], "relaxed_in": "r²SCAN+rVV10", "starting_structure": "a calculated one from the Alexandria database"}, "values": {"host_band_gap_eV": 1.14, "stable_charges": [1, -1], "further_charges_may_be_stable": true, "transition_levels": [{"charges": "+1/-1", "above_valence_band_eV": 0.04, "below_conduction_band_eV": 1.09}]}, "ground_state": {"method": "r²SCAN+rVV10", "program": "our DFT code", "energy_above_hull_meV_per_atom": 60, "magnetic_order": "none"}, "notes_on_the_results": {"notes": ["As the Fermi level rises through the gap, the defect's charge goes from +1 to −1. (+1/−1) lies 0.04 eV above the valence-band top and 1.09 eV below the conduction-band bottom. It takes more than one electron at once, but there the charge 0 lies 0.03 eV higher by a hydrogen-like estimate, so near that a negative U isn't shown.", "Counting from the valence-band top, the study from r²SCAN+rVV10's energies, in HSE06's gap of 1.1 eV, has (0/−1) shallow, about 0.017 eV from the valence-band top by a hydrogen-like model.", "At a charge of +1, it has 1 Pd at 1.58 Å. At a charge of −1, it has 2 Pd at 1.91 Å.", "In DD-RSH-CAM some of the charge is in a band at a charge of 0, so that state is left out.", "These further numbers aren't settled. A state at a charge of 0 isn't counted, since some of the charge is in a band. If it is counted, then by DD-RSH-CAM's own states, at +1, 0 and −1, (0/−1) lies 0.26 eV above the valence-band top. The energy of so spread a hole depends on the cell. At its one k-point, the perfect crystal's highest filled level lies 0.01 eV below the valence-band top, and the hole gains up to 0.15 eV by exchange with itself.", "A charge of 0 came out stable in r²SCAN, and here its energy is only an estimate, so the level that skips it may be false.", "The level (+1/−1) lies so near the valence-band top that the charge +1 may not be stable.", "The remaining notes are on the crystal's structure and ground state.", "Another structure of this formula, one from Alexandria in space group P6_3/mmc, lies 11 meV per atom below the crystal."]}, "run_times": {"this_property": ["Our DFT code, r²SCAN DFPT permittivity and Born charges with their ground state (6 atoms, 243 k-points, further k-points of its own for the field's response): 34 s on 16 vCPUs (AMD EPYC).", "Our DFT code, RPA@r²SCAN dielectric matrix at one q-point with its ground state (6 atoms, 9 k-points, 727 empty bands, 150 eV screening cutoff): 27 s on 16 vCPUs (Intel Xeon).", "Our DFT code, DD-RSH-CAM single point (6 atoms, 147 k-points): 53 s on 16 vCPUs (AMD EPYC).", "Our DFT code, DD-RSH-CAM's screened stand-in single point with band energies (6 atoms, 147 k-points, bands at 6 k-points): 3.8 min on 16 vCPUs (Intel Xeon).", "Our DFT code, r²SCAN single point, 2 runs (6 atoms): 8 s (75 k-points) and 12 s (243 k-points) on 4 vCPUs (AMD EPYC).", "Our DFT code, r²SCAN single point with band energies, 3 runs (6 atoms, 147 k-points): from 10 s (bands at 9 k-points) to 23 s (bands at 87 k-points) on 4 vCPUs, summing to 43 s.", "Our DFT code, HSE06 single point with band energies (6 atoms, 147 k-points, bands at 5 k-points): 2.5 min on 16 vCPUs (AMD EPYC).", "Our DFT code, HSE06 single point (6 atoms, 147 k-points): 64 s on 16 vCPUs (Intel Xeon).", "Our DFT code, r²SCAN DFPT Γ-point phonons, permittivity and Born charges with their ground state (6 atoms, 243 k-points, further k-points of its own for the field's response): 82 s on 16 vCPUs (AMD EPYC).", "pydefect, finite-size charge corrections, 13 runs: 2 to 3 s each on 4 vCPUs, summing to 30 s.", "Its runs, timed or not, include those on the perfect crystal, and the semilocal search for the defect's structures."]}}